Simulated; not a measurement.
{"formula": "NiSc2N2", "space_group": "I4/mmm", "property": "electric field gradients and quadrupole couplings", "method": {"name": "r²SCAN", "program": "our DFT code", "known_error": "In our tests on 74 crystals, 83 quadrupole couplings of various elements lay typically 10% from the measured ones, and within 25% four times in five, though small ones can be far off."}, "notes": ["The gradients are for atoms at rest. Vzz is the tensor's principal value of largest size. A coupling is the size of eQVzz/h, for the isotope's tabulated quadrupole moment Q (Stone, IAEA, INDC(NDS)-0833, 2021).", "The gradient at Ni is less sure than the known error says. In our repeats of gradients over 0.3 × 10²¹ V/m² that passed our other checks, our DFT code's and VASP's sizes differed by over a quarter at 17 of 48 sites of Ni and 12 of 44 of Ir, against 4% of all others."], "caution": "Some of these results are doubtful; see the notes after them.", "values": {"sites": {"Ni": {"Vzz_1e21_V_per_m2": -3.57, "asymmetry": 0.0, "isotope": "61Ni", "quadrupole_coupling_size_MHz": 14.0, "highest_NQR_line_MHz": 6.98}, "Sc": {"Vzz_1e21_V_per_m2": 3.61, "asymmetry": 0.0, "Vzz_axis": "along c (towards a neighbouring N)", "isotope": "45Sc", "quadrupole_coupling_size_MHz": 19.2, "highest_NQR_line_MHz": 4.11}, "N": {"Vzz_1e21_V_per_m2": 1.9, "asymmetry": 0.0, "isotope": "14N", "quadrupole_coupling_size_MHz": 0.937, "highest_NQR_line_MHz": 0.703}}}, "structure": {"cell": {"a": 3.159, "c": 11.732}, "sites": [["Ni", "2a", 0, 0, 0], ["Sc", "4e", 0, 0, 0.3438], ["N", "4e", 0, 0, 0.1598]], "relaxed_in": "r²SCAN", "starting_structure": "a calculated one from the Alexandria database"}, "ground_state": {"method": "r²SCAN", "program": "our DFT code", "energy_above_hull_meV_per_atom": 135, "magnetic_order": "none"}, "notes_on_the_results": {"notes": ["At Ni and N, a coarser mesh of k-points may change the gradient by up to a quarter, or by 0.04 × 10²¹ V/m² where it is small."]}, "run_times": {"this_property": ["Our DFT code, r²SCAN single point with electric field gradients, 2 runs (5 atoms): 11 s (3,087 k-points) and 22 s (6,561 k-points) on 4 vCPUs (AMD EPYC)."]}}